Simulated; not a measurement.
{"formula": "Sn0.25Pt0.75O2", "space_group": "P4_2/mnm", "property": "random alloy", "of": {"alloy": "Sn1-xPtxO2", "x": 0.75}, "method": {"name": "r²SCAN on a special quasirandom cell of 60 atoms, at 0 K and without the entropy of mixing; the gap is HSE06's without spin–orbit coupling, from that cell's highest filled level to its lowest empty one", "program": "The DFT code, and icet 4.0 for the arrangement", "known_error": "In our tests on nine compounds of Pd, Pt or Ir without moments, none an oxide, fluoride or chloride, HSE06 missed the measured gap by 0.3 eV on average, either way."}, "notes": ["The gap is that of one small arrangement, whose outermost levels may lie on a few atoms, so it can differ in a larger cell.", "Spin–orbit coupling is left out, which may narrow the gap.", "The distances are means over each shared site's 6 nearest atoms in the structure that is given, and leave out any bond that the cell has formed since.", "The formation energy is relative to fcc Pt, grey Sn and O₂ molecules."], "caution": "Some of these results are doubtful; see the notes after them.", "values": {"band_gap_eV": 2.03, "mixing_energy_meV_per_atom": -13.0, "interaction_parameter_eV_per_shared_site": -0.208, "formation_energy_eV_per_atom": -0.921, "net_spin_moment_μB_per_atom": 0.0, "density_g_per_cm3": 10.39, "volume_Å3_per_atom": 11.08, "volume_above_vegards_law_percent": -1.0, "mean_lengths_of_the_given_structures_bonds_Å": {"Sn–O": 2.05, "Pt–O": 2.01}}, "structure": {"cell": {"a": 4.577, "c": 3.172}, "sites": [[{"Sn": 0.25, "Pt": 0.75}, "2a", 0, 0, 0], ["O", "4f", 0.309, 0.309, 0]], "relaxed_in": "r²SCAN", "starting_structure": "one between the relaxed SnO2 and PtO2, both begun in the structure of SnO2, which is a calculated one from the Materials Project"}, "ground_state": {"method": "r²SCAN", "program": "dft", "energy_above_hull_meV_per_atom": 15}, "notes_on_the_results": {"notes": ["The cell didn't keep the structure that is given, since the atoms of one kind of site moved 0.23 Å together, so its values are those of a distorted form.", "By a learned potential, PtO2 would distort in this structure and gain 26 meV per atom. Its energy and volume leave that out, while the alloy's cell was free to distort, so the mixing energy may be too low, and the departure from Vegard's law may be the distortion's.", "Among measured and predicted phases the hull is of PtO2 (Pnnm) and SnO2 (P4_2/mnm), and lies 28 meV per atom below the end members in this structure, from which the mixing energy is taken.", "Neither end member was found to have moments, and the cell was started with parallel spins on Pt. Another cell, which was started without spin, gave a mixing energy of −13.0 meV per atom, at x = 0.75. No other start was tried, so a lower state may exist.", "The cell ended with next to no moment.", "The structure is the supercell's average, in SnO2's symmetry, and the atoms lie up to 0.32 Å from its sites. A learned potential took the relaxation's first steps, and DFT finished it."]}, "run_times": {"this_property": ["r²SCAN single point, 3 runs (6 atoms): from 5 s (72 k-points) to 7 s (504 k-points) on 4 vCPUs (AMD EPYC), summing to 18 s.", "r²SCAN relaxation (6 atoms, 128 k-points, 7 steps): 8 s on 4 vCPUs (AMD EPYC).", "r²SCAN single point with band energies, 2 runs (6 atoms, 175 k-points): 6 s (bands at 3 k-points) and 11 s (bands at 93 k-points) on 4 vCPUs (Intel Xeon).", "r²SCAN+SOC single point with band energies (6 atoms, 72 k-points, bands at 9 k-points): 7 s on 4 vCPUs (AMD EPYC).", "The learned potential PET-MAD, first guess at the structure, which DFT may not use (6 atoms): 12 s on 4 vCPUs (AMD EPYC).", "r²SCAN single point, 12 runs: from 3 s (6 atoms, 300 k-points, spin-polarised, light settings) to 8 s (12 atoms, 160 k-points, spin-polarised, light settings) on 4 vCPUs (AMD EPYC), summing to 52 s.", "r²SCAN single point, 2 runs (60 atoms, 168 k-points): 3.0 to 3.1 min each on 16 vCPUs (AMD EPYC).", "r²SCAN relaxation (6 atoms, 512 k-points, 6 steps): 6 s on 4 vCPUs (AMD EPYC).", "r²SCAN relaxation, 3 runs (60 atoms, 4×4×4 k-mesh, 5 steps): from 2.0 min to 4.3 min (spin-polarised) on 16 vCPUs (AMD EPYC), summing to 10 min.", "r²SCAN single point with band energies, 3 runs (6 atoms, 648 k-points): from 4 s (bands at 29 k-points) to 5 s (bands at 301 k-points) on 4 vCPUs (AMD EPYC), summing to 13 s.", "r²SCAN single point with band energies, 4 runs: from 7 s (6 atoms, 648 k-points, bands at 955 k-points) to 2.9 min (60 atoms, 48 k-points, bands at 126 k-points) on 16 vCPUs (AMD EPYC), summing to 6.0 min.", "The learned potential PET-OMat, relaxations of the shaken end members, with the choice of their supercell (60 atoms): 45 s on 4 vCPUs (AMD EPYC).", "icet and the learned potential PET-OMat, search for a special quasirandom structure, and its relaxation to start DFT from (60 atoms): 53 s on 4 vCPUs (AMD EPYC).", "HSE06 single point with band energies (60 atoms, 18 k-points, bands at 5 k-points): 2.0 min on 32 vCPUs (AMD EPYC).", "Together these used 7.3 vCPU-hours.", "Of these, the runs added for a random alloy's supercell (methods run: r²SCAN, a learned potential, HSE06) used 7.3 vCPU-hours.", "A calculation may also rest on runs that weren't added for it.", "Its runs, timed or not, include those on its pure end members."]}}